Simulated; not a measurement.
{"formula": "SrAl2Si2O8", "space_group": "P-3c1", "property": "band gap", "method": {"name": "HSE06, without phonons or spin–orbit coupling, but for the values that name the coupling", "program": "dft"}, "structure": {"cell": {"a": 5.195, "c": 15.22}, "sites": [["Sr", "2b", 0, 0, 0], ["Al", "4d", "1/3", "2/3", 0.1446], ["Si", "4d", "1/3", "2/3", 0.3606], ["O", "4d", "1/3", "2/3", 0.2565], ["O", "12g", 0.0124, 0.41, 0.3993]], "relaxed_in": "r²SCAN", "starting_structure": "a calculated one from the Materials Project"}, "values": {"band_gap_eV": 6.57, "gap_type": "direct", "valence_top_at": "Γ", "conduction_bottom_at": "Γ", "least_direct_gap_eV": 6.57, "band_gap_with_spin_orbit_eV": 6.57}, "ground_state": {"method": "r²SCAN", "program": "dft", "energy_above_hull_meV_per_atom": 8, "band_gap_eV": 5.43, "magnetic_order": "none"}, "notes_on_the_results": {"notes": ["Spin–orbit coupling doesn't change the gap in r²SCAN on this structure, and so is taken not to change HSE06's.", "The remaining notes are on the crystal's structure and ground state.", "The crystal lies 8 meV per atom above another structure of this formula, one from OQMD in space group P2_1/c."], "on_the_method": {"known_error": "In our tests on 19 crystals other than halides to which it gave over 6 eV, HSE06 missed the measured gap, mostly an edge of absorption, by 0.65 eV on average, and was usually too narrow."}}, "run_times": {"this_property": ["HSE06 single point with band energies (26 atoms, 36 k-points, bands at 3 k-points): 35 s on 16 vCPUs (AMD EPYC).", "r²SCAN+SOC single point with band energies (26 atoms, 36 k-points, with a search for the band edges over many further k-points): 17 s on 16 vCPUs (AMD EPYC).", "Together these used 14 vCPU-minutes.", "Of these, the runs added for a study of the band edges with spin–orbit coupling (methods run: r²SCAN+SOC) used 4.5 vCPU-minutes.", "A calculation may also rest on runs that weren't added for it."]}}